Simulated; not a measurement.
{"formula": "WS2", "space_group": "P6_3/mmc", "property": "point defect", "of": {"defect": "La on W's site"}, "method": {"name": "r²SCAN+rVV10 supercell at one k-point, searched from several starting structures in PBEsol, corrected for its size, and set against HSE06's band edges, with the energies of the states that are stable or nearly so from a larger supercell of 114 atoms", "program": "VASP 6.6.1, with our DFT code for the band edges and the permittivity, and pydefect 0.10.1 for the correction", "known_error": "This sort of defect wasn't checked systematically, but donors' levels deeper than 0.1 eV were 0.4 eV from measured ones on average, and anion vacancies' 0.6 eV; formation energies were 0.5 eV off for Schottky and Frenkel pairs, nearly all in halides, and a like calculation of neutral oxygen vacancies was 0.8 eV off; those tests had no larger supercell."}, "notes": ["Charges from +1 to −2 were calculated, in a supercell of 54 atoms whose images lie 9.5 Å apart. There, at one mean-value k-point, away from Γ, VASP relaxed 16 defect structures with PBEsol, and then, with r²SCAN+rVV10, the best at each charge that the defect held. A relaxation stops, often at its first step in the second functional, once it is predicted to gain under 4 meV more in the first or 8 meV in the second, and that gain is counted. One that runs out of steps may have up to 50 meV left. The size correction (after Kumagai and Oba) uses a static permittivity of 5.4 to 13.3 by axis.", "The remaining notes are on the crystal's structure and ground state.", "The gap in r²SCAN+rVV10 is typically 20 to 30% too narrow, by our tests."], "caution": "Some of these results are doubtful; see the notes after them.", "structure": {"cell": {"a": 3.17, "c": 12.492}, "sites": [["W", "2c", "1/3", "2/3", 0.25], ["S", "4f", "1/3", "2/3", 0.6249]], "relaxed_in": "r²SCAN+rVV10", "starting_structure": "a measured one from the Crystallography Open Database"}, "values": {"host_band_gap_eV": 1.58, "stable_charges": null, "transition_levels": [{"charges": "0/-1", "above_valence_band_eV": null, "below_conduction_band_eV": null}, {"charges": "-1/-2", "above_valence_band_eV": null, "below_conduction_band_eV": null}], "formation_energy_with_fermi_level_at_valence_band_top_eV": {"0": null, "-1": 6.46, "-2": null}, "formation_energy_with_fermi_level_in_mid_gap_eV": null, "growth_for_these_energies": {"favours_the_defect": "most", "chemical_potentials_from_elements_at_0_K_eV": {"La": -5.72, "W": -1.92}, "in_equilibrium_with": ["solid LaS₂ from the Materials Project"]}, "unpaired_electrons": {"0": null, "-1": null, "-2": 1}}, "ground_state": {"method": "r²SCAN+rVV10", "program": "our DFT code", "energy_above_hull_meV_per_atom": 0, "magnetic_order": "none"}, "notes_on_the_results": {"notes": ["Aligned by the mean electrostatic potential, HSE06's valence-band top lies 0.23 eV below r²SCAN+rVV10's, and its conduction-band bottom 0.20 eV above r²SCAN+rVV10's, whose gap is 1.15 eV with the supercell's settings. These values leave out spin–orbit coupling, which narrows the ground state's gap by 0.05 eV. Unless it is said below, a deep level stays put while those edges move, so its depth changes by that edge's shift.", "With r²SCAN+rVV10, VASP also relaxed the states that are stable or nearly so in a larger supercell, of 114 atoms whose images lie 13.8 Å apart, and corrected them likewise. That changed their energies by −0.66 eV at 0, −0.51 eV at −1 and −0.69 eV at −2. The results include those changes, while the structures, the relaxation that follows a capture and the energy of any state that wasn't run there are the first cell's. Counting from the valence-band top, the first cell alone gave (0/−1) at 0.26 eV; (−1/−2) at 0.93 eV. Not all of that is settled. A still larger cell might move (0/−1), (−1/−2) and the formation energy by up to as much again, either way.", "Not every state passed its checks in the larger supercell: at a charge of +1, a carrier that was held in the first cell didn't stay localised there. So that cell gives no settled energy at a charge of +1. Any figure for that charge is only rough, and takes its change from the nearest states that passed, as −0.66 eV at +1.", "It isn't known whether the defect can turn positive.", "At a charge of −1, with two unpaired electrons and 85% of the atoms' spin on six W and one La, it has 6 S at 2.68 Å and 2 W at 3.26 Å, where W had 6 S at 2.41 Å and 2 W at 3.17 Å. At a charge of 0, with one unpaired electron and 53% of the atoms' spin on two W, it has 6 S at 2.67 Å, where W had 6 S at 2.41 Å. At a charge of −2, with one unpaired electron and 78% of the atoms' spin on four W and one La, it has 6 S at 2.67 Å and 5 W at 3.22 to 3.26 Å, where W had 6 S at 2.41 Å and 5 W at 3.17 Å.", "The following capture's numbers are only for information, and aren't settled, since the energy of one of its two charges isn't. At a charge of 0 the defect can capture an electron from the conduction-band bottom, which frees 1.17 eV. The atoms then move, by 0.6 amu^½ Å in mass-weighted distance, and give 0.04 eV to phonons, so the emission peaks at 1.14 eV. They relax too little within the cell for the phonons' energy to be told from noise, but by a classical estimate the band is 0.10 eV wide at half its height at 300 K. As it came, that energy is 40 meV, for a Huang–Rhys factor of 0.9, which is only for information. The two states' parabolas cross 8.8 eV up, which is the classical barrier to capture without light. Any error in HSE06's gap passes into these energies. With so little relaxation the barrier can't be told from noise either. In our tests in GaN, this method's emission peaks were 0.15 to 0.9 eV too low.", "Where La has a partly filled d or f shell, its levels are less sure, since r²SCAN misplaces such a shell. The spin isn't settled, since in the first supercell, with three unpaired electrons the charge of 0 lies only about 0.07 eV higher than with one; and with no unpaired electrons the charge of −1 lies only about 0.11 eV higher than with two.", "This method gives each carrier all of its band edge's move from r²SCAN to HSE06, or none of it, though a carrier may really take a part. Carriers that several atoms near the defect share, or that spread widely only in the larger supercell, are given none, which may leave the calculated state too low at a charge of +1, 0 and −1. So the energy at a charge of +1 or 0 turns on that, and isn't settled. That leaves the list of stable charges and the levels (0/−1) and (−1/−2) unsettled.", "These numbers aren't settled, and are only for information. The charges that came out stable are 0, −1 and −2. With the Fermi level at the valence-band top, the formation energy came out at 6.27 eV at a charge of +1 and 6.05 eV at 0. Counted from the valence-band top, the runs put the level (0/−1) at 0.40 eV and the level (−1/−2) at 0.76 eV. In mid-gap the formation energy came out at 5.64 eV.", "No charge more negative than −2 was calculated, though it may reach one, so a level may be missing, and the formation energy too high. This La has three valence electrons fewer than the W that it replaces, so the defect could take electrons as far as a charge of −3, and may well have further acceptor levels. Each charge's spin was chosen at a k-point that splits degenerate levels, and in PBEsol unless another came close there, so a higher one may be the true one. At a charge of 0, −1 and −2 the larger supercell changed the energy by far more than is usual, so the two cells may have relaxed to different structures, and the energies and levels there are less sure. Only the nearest neighbours are listed, so longer bonds may be left out.", "This study doesn't settle the formation energy at a charge of −2, so no value is given for it."]}, "run_times": {"this_property": ["Our DFT code, r²SCAN single point, 2 runs (6 atoms): 5 s (98 k-points) and 5 s (432 k-points) on 4 vCPUs (AMD EPYC).", "Our DFT code, r²SCAN single point with band energies, 4 runs (6 atoms): from 4 s (98 k-points, bands at 7 k-points) to 5 s (98 k-points, bands at 21 k-points) on 4 vCPUs (AMD EPYC), summing to 18 s.", "Our DFT code, HSE06 single point with band energies (6 atoms, 243 k-points, bands at 4 k-points): 33 s on 16 vCPUs (AMD EPYC).", "Our DFT code, r²SCAN DFPT Γ-point phonons, permittivity and Born charges with their ground state (6 atoms, 243 k-points, further k-points of its own for the field's response): 18 s on 16 vCPUs (AMD EPYC).", "pydefect, finite-size charge corrections, 20 runs: 2 to 4 s each on 4 vCPUs (AMD EPYC), summing to 61 s.", "Its runs, timed or not, include those on the perfect crystal, and any on an element, but not those behind its hull of competing phases."]}}